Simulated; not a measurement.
{"formula": "C6H2CdN2O4", "space_group": "P2_1/c", "property": "electric field gradients and quadrupole couplings", "method": {"name": "r²SCAN+rVV10", "program": "dft", "known_error": "In our tests on 74 crystals, 83 quadrupole couplings of various elements lay typically 10% from the measured ones, and within 25% four times in five, though small ones can be far off."}, "notes": ["The gradients are for atoms at rest. Vzz is the tensor's principal value of largest size. A coupling is the size of eQVzz/h, for the isotope's tabulated quadrupole moment Q (Stone, IAEA, INDC(NDS)-0833, 2021). A site's number counts its element's sites in the structure's order.", "Our tests had no ²H, and no ¹⁴N in a molecule. Where water or a CH₃, NH₃ or NH₄ group turns, a measured coupling is an average, and can be far smaller.", "The remaining notes are on the crystal's structure and ground state.", "Another structure of this formula may hold other molecules, as an isomer does, and then isn't a form of the same compound.", "The gap in r²SCAN+rVV10 is typically 20 to 30% too narrow, by our tests."], "caution": "Some of these results are doubtful; see the notes after them.", "values": {"sites": {"Cd": {"Vzz_1e21_V_per_m2": 4.2, "asymmetry": 0.72}, "C1": {"Vzz_1e21_V_per_m2": 3.55, "asymmetry": 0.23}, "C2": {"Vzz_1e21_V_per_m2": 2.58, "asymmetry": 0.67}, "C3": {"Vzz_1e21_V_per_m2": 3.66, "asymmetry": 0.2}, "C4": {"Vzz_1e21_V_per_m2": 2.66, "asymmetry": 0.43}, "C5": {"Vzz_1e21_V_per_m2": 3.45, "asymmetry": 0.78}, "C6": {"Vzz_1e21_V_per_m2": 3.36, "asymmetry": 0.66}, "O1": {"Vzz_1e21_V_per_m2": -14.6, "asymmetry": 0.36, "isotope": "17O", "quadrupole_coupling_size_MHz": 9.06, "highest_NQR_line_MHz": 2.65}, "O2": {"Vzz_1e21_V_per_m2": -10.3, "asymmetry": 0.85, "isotope": "17O", "quadrupole_coupling_size_MHz": 6.35, "highest_NQR_line_MHz": 1.72}, "O3": {"Vzz_1e21_V_per_m2": -10.4, "asymmetry": 0.73, "isotope": "17O", "quadrupole_coupling_size_MHz": 6.42, "highest_NQR_line_MHz": 1.77}, "O4": {"Vzz_1e21_V_per_m2": -12.8, "asymmetry": 0.53, "isotope": "17O", "quadrupole_coupling_size_MHz": 7.9, "highest_NQR_line_MHz": 2.26}, "N1": {"Vzz_1e21_V_per_m2": -7.77, "asymmetry": 0.38, "Vzz_axis": "at 57° to its shortest bond (to C)", "isotope": "14N", "quadrupole_coupling_size_MHz": 3.84, "highest_NQR_line_MHz": 3.24}, "N2": {"Vzz_1e21_V_per_m2": -10.7, "asymmetry": 0.47, "Vzz_axis": "at 57° to its shortest bond (to C)", "isotope": "14N", "quadrupole_coupling_size_MHz": 5.3, "highest_NQR_line_MHz": 4.6}, "H1": {"Vzz_1e21_V_per_m2": 2.81, "asymmetry": 0.06, "isotope": "2H", "quadrupole_coupling_size_MHz": 0.194, "highest_NQR_line_MHz": 0.149}, "H2": {"Vzz_1e21_V_per_m2": 2.65, "asymmetry": 0.05, "isotope": "2H", "quadrupole_coupling_size_MHz": 0.183, "highest_NQR_line_MHz": 0.14}}}, "structure": {"cell": {"a": 10.48, "b": 7.744, "c": 8.597, "beta": 113.17}, "sites": [["Cd", "4e", 0.1423, 0.1386, 0.4664], ["C", "4e", 0.0857, 0.7405, 0.4016], ["C", "4e", 0.221, 0.7342, 0.8813], ["C", "4e", 0.2592, 0.0559, 0.8642], ["C", "4e", 0.2956, 0.63, 0.3507], ["C", "4e", 0.3692, 0.5414, 0.8377], ["C", "4e", 0.4402, 0.6777, 0.8028], ["O", "4e", 0.0052, 0.6262, 0.317], ["O", "4e", 0.0637, 0.6539, 1.0012], ["O", "4e", 0.2338, 0.097, 0.9903], ["O", "4e", 0.2609, 0.1592, 0.7523], ["N", "4e", 0.262, 0.5708, 0.8802], ["N", "4e", 0.4051, 0.6585, 0.3116], ["H", "4e", 0.3965, 0.0918, 0.329], ["H", "4e", 0.4723, 0.1521, 0.7316]], "relaxed_in": "r²SCAN+rVV10", "starting_structure": "a measured one from the Crystallography Open Database"}, "ground_state": {"method": "r²SCAN+rVV10", "program": "dft", "energy_above_hull_meV_per_atom": 225, "magnetic_order": "none"}, "notes_on_the_results": {"notes": ["By Löwdin's projections, N1's p orbital along the axis of Vzz holds 1.59 electrons, and the two across it 1.16 each on average; N2's p orbital along the axis of Vzz holds 1.62 electrons, and the two across it 1.11 each on average. These counts move charge from anions to cations, so they compare only between sites with like neighbours, and to about 0.03 electron. In our tests such counts followed large changes of a gradient, but not always those of about 10%.", "Where the asymmetry is near 1, Vzz's sign and axis say little.", "The remaining notes are on the crystal's structure and ground state.", "Its volume ends 5% smaller than in the measured structure from which it began. The calculation leaves out thermal and zero-point expansion.", "Another structure of this formula, a measured one (COD 2016929) in space group P2_1/c too but with its atoms arranged differently, lies 23 meV per atom below the crystal."]}, "run_times": {"this_property": ["r²SCAN+rVV10 single point with electric field gradients (60 atoms, 72 k-points): 26 s on 16 vCPUs (AMD EPYC).", "r²SCAN+rVV10 single point (60 atoms, 72 k-points): 40 s on 16 vCPUs (AMD EPYC).", "Together these used 18 vCPU-minutes."]}}